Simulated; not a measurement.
{"material": "amorphous SiO₂/largely crystalline HfO₂ with an oxide layer of 75% Sn and 25% La", "family": "dipole layers between amorphous silica and largely crystalline hafnia", "design": {"dopant": "Sn", "codopant": "La", "share": 25}, "added_cations_1e14_per_cm2": {"La": 1.81, "Sn": 5.44}, "method": "Learned potentials made this structure. NEP89 quenched the two films, and PET-MAD relaxed them, and then, with every mass set to 25 u, melted the middle of the stack at 5000 K, held it at 3200 K for 4.5 ps, cooled it to 1400 K in 9 ps and then to 100 K, and relaxed it. r²SCAN at 500 eV (PAW, Γ point, dipole correction) then relaxed it for up to 12 steps, towards 0.12 eV/Å. Atoms tagged 0 stayed where the potentials put them, and those tagged 2 moved as one body. The undoped stacks' and crystalline oxides' values were calculated beforehand in the DFT code, with the same PAW files. A threshold shift is the vacuum step of a blank, which is the same stack with a layer of HfO₂, less this stack's.", "check_against_measurements": "This method missed its check: for six elements, differences between mean shifts were 0.32 V off, where 0.25 was allowed and predicting no change gives 0.44. That supports a large change's direction, and not its size. The other quantities are unchecked. No measured shift was compared for Sn.", "limits": "There is no silicon channel, gate metal or fixed charge, and the layer was put at the interface by hand. The potentials have no explicit long-range electrostatics. PET-MAD's energies favour large dipoles more than r²SCAN's do, so it probably exaggerates differences between layers. The slab's free faces can set its gap. The melt's height is fixed by an assumed volume for each oxide, which the added thickness mostly repeats.", "note": "This is one small glass. Its step scatters from glass to glass by 0.6 to 1.2 V, depending on the layer, so only the mean of many is a prediction. A state's shares are as the DFT code divides it among the atoms, and another division would give other shares.", "zero_of_the_shifts": "The blank only adds HfO₂ to HfO₂, which should shift nothing, yet its vacuum step lies 0.26 ± 0.05 V from that of the stack with no layer, for an unknown cause. So the zero of these shifts is unsure by about that much, and those from the blank were mostly more negative than the measured ones. This layer's mean shift is negative from the blank and positive from the stack with no layer, so the calculation doesn't show which way it moves a threshold.", "threshold_shift_of_all_cells_V": {"mean": -0.218, "standard_error": 0.074, "cells": 124, "mean_from_the_stack_with_no_layer": 0.048}, "left_out_of_the_mean_because": "the gap was under 0.2 eV", "r2SCAN": {"vacuum_step_hafnia_less_silica_eV": -3.326, "slab_gap_eV": 0.143, "highest_filled_state_shares": {"O": 0.95, "Si": 0.05, "Hf": 0.0, "Sn": 0.0, "La": 0.0}, "lowest_empty_state_shares": {"O": 0.54, "Si": 0.0, "Hf": 0.08, "Sn": 0.38, "La": 0.0}, "threshold_shift_V": 1.898, "largest_force_left_eV_per_angstrom": 0.145, "dopants": {"La": {"effective_coordination_number": 5.19, "oxygen_bond_angstrom": 2.429, "share_of_its_oxygens_on_Si": 0.42, "share_of_its_oxygens_on_Hf": 0.75}, "Sn": {"effective_coordination_number": 5.19, "oxygen_bond_angstrom": 2.044, "share_of_its_oxygens_on_Si": 0.25, "share_of_its_oxygens_on_Hf": 0.71}}, "Si_O_Si_bridges": 43, "oxygens_on_one_Si": 11, "O_O_bonds": 0}, "structure_from_the_learned_potentials": {"cell_angstrom": [10.5, 10.5, 29.0], "elements": "O Si Si Si O O O Si O O O Si Si O Si O Si Si Si O Si O O Si O O O Si Si O O O O O Si O O Si O O Si O O O O Si O O Si O O O O Si O Si O O O Si Si O O Si O O O O O O O O O O O O O O O Hf O O O Hf O O O Hf O O Hf O Hf O O O O Hf O O O Hf O O Hf O O Hf Hf Hf O O O Hf O Hf O O O O O Hf Hf Hf Hf O O O Hf Hf O O Hf O O O Hf Hf Hf O Hf O O O Sn O O O O O O O La La O Sn Sn O O Sn O O Sn Sn O O O", "tags": "00111100000110111001000110100110001110100111110011010100111110001101111012212111111212121221211121122221122121122121221212122111122212221121222111111111111111111111111", "positions_angstrom": [[3.377, 3.662, 5.732], [4.443, 4.417, 6.716], [7.072, 6.422, 9.037], [1.768, 9.87, 13.356], [7.977, 4.226, 14.827], [2.069, 6.718, 11.94], [4.053, 10.207, 8.181], [3.452, 9.07, 7.178], [10.32, 10.194, 5.546], [0.429, 7.787, 6.829], [9.6, 4.135, 7.044], [5.644, 8.066, 11.379], [4.708, 0.043, 9.626], [0.727, 4.237, 5.088], [4.765, 3.454, 12.35], [3.587, 1.034, 10.233], [9.712, 7.351, 10.498], [1.226, 7.245, 8.177], [0.24, 4.218, 8.162], [3.687, 4.75, 12.739], [5.361, 7.169, 6.66], [0.87, 9.965, 8.001], [9.397, 2.346, 5.055], [8.1, 9.361, 12.33], [0.908, 1.194, 9.816], [4.699, 8.564, 6.274], [8.173, 2.363, 10.19], [9.644, 3.925, 5.457], [10.428, 0.563, 8.676], [9.964, 6.307, 11.708], [8.971, 0.094, 9.276], [4.219, 6.012, 6.593], [7.773, 5.666, 7.688], [6.551, 6.678, 5.668], [2.126, 1.172, 10.933], [4.786, 3.362, 10.751], [10.194, 3.836, 9.697], [0.819, 9.331, 6.5], [4.592, 2.005, 12.969], [2.749, 7.837, 8.016], [1.814, 3.294, 5.935], [8.66, 6.759, 9.468], [1.959, 10.303, 11.825], [9.114, 8.651, 11.325], [6.08, 4.185, 12.959], [3.492, 6.114, 11.718], [6.019, 4.172, 6.323], [0.948, 5.666, 8.274], [7.741, 0.822, 10.091], [6.239, 0.637, 9.459], [9.992, 1.498, 7.422], [6.578, 8.728, 12.573], [1.41, 1.772, 5.524], [4.788, 4.513, 9.621], [2.364, 9.515, 6.05], [7.235, 5.285, 6.178], [4.321, 6.519, 15.786], [2.179, 2.446, 11.919], [0.523, 7.778, 9.587], [9.34, 3.189, 10.991], [7.549, 3.612, 13.373], [4.112, 3.984, 8.241], [5.928, 7.349, 8.188], [10.37, 1.303, 5.841], [6.285, 5.017, 9.489], [10.158, 2.313, 12.087], [1.483, 3.366, 7.533], [6.609, 7.257, 10.473], [4.836, 9.298, 10.675], [8.457, 4.049, 12.098], [3.781, 5.666, 10.207], [8.346, 4.826, 5.062], [8.542, 9.562, 13.864], [3.418, 5.353, 22.128], [10.416, 0.102, 22.125], [2.073, 3.357, 18.955], [6.916, 7.88, 21.937], [4.548, 2.197, 18.14], [2.127, 6.863, 14.725], [3.235, 8.408, 19.792], [4.112, 4.887, 18.39], [2.98, 7.516, 17.978], [10.326, 1.186, 18.163], [10.417, 3.879, 23.513], [8.655, 1.46, 20.113], [8.665, 2.585, 23.885], [9.764, 3.903, 18.64], [1.667, 1.216, 22.407], [1.591, 1.254, 20.372], [5.166, 7.838, 23.893], [3.418, 3.878, 23.51], [9.245, 10.123, 16.468], [5.168, 1.215, 22.407], [9.779, 6.812, 14.92], [2.05, 4.72, 16.62], [9.002, 8.902, 19.142], [3.415, 2.626, 21.924], [8.525, 0.175, 18.36], [5.122, 7.334, 20.202], [1.671, 5.025, 23.944], [3.417, 0.1, 22.122], [8.667, 6.471, 22.424], [1.666, 2.585, 23.878], [1.039, 4.702, 13.898], [0.604, 0.808, 16.307], [8.667, 10.282, 23.941], [10.418, 5.355, 22.132], [7.011, 7.841, 19.622], [10.416, 9.135, 23.52], [3.051, 8.24, 15.975], [0.341, 6.413, 18.124], [5.167, 2.584, 23.879], [10.409, 2.63, 21.926], [6.594, 2.808, 15.915], [5.167, 5.024, 23.943], [10.439, 7.599, 19.725], [10.408, 7.882, 21.938], [8.664, 7.839, 23.899], [2.359, 1.195, 17.052], [6.916, 2.628, 21.925], [6.642, 9.736, 18.762], [8.666, 1.218, 22.41], [5.243, 0.255, 17.65], [5.169, 6.467, 22.421], [6.918, 3.877, 23.512], [8.617, 6.687, 20.338], [5.302, 1.557, 20.397], [4.668, 9.341, 16.395], [3.058, 5.078, 14.796], [3.417, 9.133, 23.516], [6.919, 5.353, 22.129], [1.668, 10.28, 23.938], [0.047, 2.502, 19.662], [5.166, 10.28, 23.939], [1.664, 7.839, 23.891], [8.669, 5.026, 23.945], [3.198, 2.966, 16.832], [3.404, 1.797, 19.769], [6.917, 9.133, 23.519], [1.825, 6.454, 20.29], [1.667, 6.468, 22.421], [6.918, 0.1, 22.125], [3.415, 7.878, 21.936], [3.811, 10.264, 19.13], [5.513, 5.614, 17.18], [1.163, 9.217, 16.107], [6.756, 6.952, 17.914], [0.621, 8.691, 13.443], [4.6, 7.174, 12.23], [7.671, 0.267, 11.624], [7.155, 1.45, 17.454], [7.176, 2.105, 14.02], [9.674, 4.768, 16.505], [5.323, 0.189, 13.858], [0.008, 2.565, 15.487], [2.191, 5.55, 18.497], [6.87, 2.969, 19.748], [3.147, 9.465, 14.119], [7.046, 4.292, 17.243], [0.606, 6.573, 13.27], [1.369, 8.972, 19.888], [1.061, 0.631, 14.164], [9.867, 8.759, 15.132], [1.008, 2.672, 13.577], [4.821, 4.015, 15.843], [2.697, 3.004, 14.82], [5.163, 1.344, 15.827]]}, "structure_after_r2SCAN": {"cell_angstrom": [10.5, 10.5, 29.0], "elements": "O Si Si Si O O O Si O O O Si Si O Si O Si Si Si O Si O O Si O O O Si Si O O O O O Si O O Si O O Si O O O O Si O O Si O O O O Si O Si O O O Si Si O O Si O O O O O O O O O O O O O O O Hf O O O Hf O O O Hf O O Hf O Hf O O O O Hf O O O Hf O O Hf O O Hf Hf Hf O O O Hf O Hf O O O O O Hf Hf Hf Hf O O O Hf Hf O O Hf O O O Hf Hf Hf O Hf O O O Sn O O O O O O O La La O Sn Sn O O Sn O O Sn Sn O O O", "tags": "00111100000110111001000110100110001110100111110011010100111110001101111012212111111212121221211121122221122121122121221212122111122212221121222111111111111111111111111", "positions_angstrom": [[3.377, 3.662, 5.732], [4.443, 4.417, 6.716], [7.09, 6.458, 8.991], [1.846, 9.964, 13.166], [7.844, 4.413, 14.952], [2.053, 6.693, 11.676], [4.053, 10.207, 8.181], [3.452, 9.07, 7.178], [10.32, 10.194, 5.546], [0.429, 7.787, 6.829], [9.6, 4.135, 7.044], [5.666, 8.129, 11.326], [4.753, 0.138, 9.557], [0.727, 4.237, 5.088], [4.826, 3.559, 12.26], [3.664, 1.173, 10.133], [9.697, 7.461, 10.389], [1.226, 7.245, 8.177], [0.24, 4.218, 8.162], [3.734, 4.854, 12.583], [5.361, 7.169, 6.66], [0.87, 9.965, 8.001], [9.397, 2.346, 5.055], [8.105, 9.42, 12.222], [0.93, 1.271, 9.748], [4.699, 8.564, 6.274], [8.092, 2.478, 10.288], [9.644, 3.925, 5.457], [10.428, 0.563, 8.676], [9.879, 6.385, 11.593], [8.976, 0.193, 9.338], [4.219, 6.012, 6.593], [7.773, 5.666, 7.688], [6.551, 6.678, 5.668], [2.189, 1.286, 10.779], [4.871, 3.41, 10.689], [10.169, 3.881, 9.71], [0.819, 9.331, 6.5], [4.642, 2.133, 12.917], [2.749, 7.837, 8.016], [1.814, 3.294, 5.935], [8.634, 6.98, 9.339], [2.069, 10.402, 11.661], [9.161, 8.771, 11.249], [6.103, 4.317, 12.936], [3.527, 6.206, 11.538], [6.019, 4.172, 6.323], [0.948, 5.666, 8.274], [7.717, 0.938, 10.055], [6.259, 0.758, 9.352], [9.992, 1.498, 7.422], [6.637, 8.709, 12.544], [1.41, 1.772, 5.524], [4.875, 4.547, 9.546], [2.364, 9.515, 6.05], [7.235, 5.285, 6.178], [4.374, 6.601, 15.614], [2.232, 2.565, 11.768], [0.552, 7.835, 9.57], [9.327, 3.273, 10.999], [7.56, 3.784, 13.412], [4.112, 3.984, 8.241], [5.928, 7.349, 8.188], [10.37, 1.303, 5.841], [6.378, 5.024, 9.496], [10.156, 2.335, 12.038], [1.483, 3.366, 7.533], [6.601, 7.244, 10.477], [4.948, 9.457, 10.692], [8.56, 4.163, 12.209], [3.901, 5.752, 10.072], [8.346, 4.826, 5.062], [8.574, 9.705, 13.739], [3.519, 5.545, 21.759], [10.518, 0.294, 21.756], [2.015, 3.484, 18.606], [7.018, 8.073, 21.568], [4.551, 2.294, 17.782], [2.202, 6.963, 14.451], [3.288, 8.563, 19.481], [4.071, 4.996, 18.331], [3.051, 7.611, 17.705], [10.375, 1.256, 17.944], [10.519, 4.071, 23.144], [8.65, 1.657, 19.817], [8.767, 2.778, 23.516], [9.606, 3.94, 18.323], [1.768, 1.408, 22.038], [1.682, 1.404, 20.018], [5.268, 8.03, 23.524], [3.519, 4.07, 23.141], [9.274, 10.186, 16.245], [5.27, 1.407, 22.038], [9.837, 6.906, 14.694], [2.098, 4.893, 16.37], [9.057, 9.047, 18.983], [3.517, 2.819, 21.555], [8.629, 0.2, 18.059], [5.22, 7.403, 19.839], [1.772, 5.218, 23.575], [3.518, 0.292, 21.752], [8.768, 6.663, 22.056], [1.768, 2.777, 23.509], [1.041, 4.792, 13.784], [0.676, 0.848, 16.099], [8.769, 10.474, 23.572], [10.519, 5.547, 21.763], [7.102, 7.905, 19.294], [10.518, 9.327, 23.151], [3.106, 8.338, 15.685], [0.374, 6.507, 17.841], [5.269, 2.776, 23.51], [10.511, 2.823, 21.557], [6.57, 2.909, 15.892], [5.269, 5.217, 23.574], [10.518, 7.746, 19.421], [10.51, 8.074, 21.569], [8.766, 8.031, 23.53], [2.417, 1.252, 16.845], [7.017, 2.821, 21.556], [6.731, 9.762, 18.398], [8.768, 1.41, 22.041], [5.275, 0.287, 17.413], [5.271, 6.659, 22.052], [7.02, 4.07, 23.144], [8.709, 6.78, 19.979], [5.47, 1.787, 19.976], [4.719, 9.377, 16.216], [3.158, 5.222, 14.576], [3.519, 9.326, 23.147], [7.021, 5.546, 21.76], [1.77, 10.473, 23.569], [0.135, 2.684, 19.326], [5.268, 10.472, 23.57], [1.766, 8.031, 23.522], [8.77, 5.219, 23.576], [3.116, 3.074, 16.591], [3.468, 1.97, 19.446], [7.019, 9.325, 23.15], [1.889, 6.644, 19.977], [1.769, 6.66, 22.052], [7.02, 0.292, 21.756], [3.516, 8.07, 21.567], [3.905, 10.424, 18.915], [5.44, 5.738, 17.138], [1.19, 9.265, 15.912], [6.891, 6.954, 17.572], [0.697, 8.782, 13.231], [4.532, 7.313, 12.151], [7.551, 0.314, 11.578], [7.203, 1.646, 17.501], [7.274, 2.268, 14.028], [9.964, 4.888, 16.135], [5.485, 0.28, 13.566], [0.158, 2.658, 15.347], [2.224, 5.726, 18.22], [7.054, 2.835, 19.278], [3.22, 9.558, 13.942], [6.74, 4.141, 17.803], [0.648, 6.64, 13.028], [1.442, 9.133, 19.481], [1.151, 0.716, 14.005], [9.938, 8.846, 14.866], [1.074, 2.76, 13.385], [4.908, 4.139, 15.791], [2.803, 3.137, 14.619], [5.433, 1.32, 15.628]]}, "run_times": ["melt and quench of 2 cells with the learned potential PET-MAD, 64 runs (167 atoms): 2,199 to 6,487 s each on 4 vCPUs (AMD EPYC, Intel Xeon).", "r²SCAN relaxation, 127 runs (167 atoms): 126 to 1,233 s each on 16 vCPUs (AMD EPYC, Intel Xeon).", "HSE06 single point, 4 runs (167 atoms): 661 to 1,401 s each on 16 vCPUs (AMD EPYC, Intel Xeon)."]}